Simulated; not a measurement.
{"formula": "ZrSbH", "space_group": "P-6m2", "property": "band gap", "method": {"name": "HSE06, without phonons or spin–orbit coupling, but for the values that name the coupling", "program": "dft", "known_error": "In our tests on 27 semiconductors to which it gave under 1 eV, HSE06 missed the measured gap by 0.2 eV on average."}, "notes": ["The change that spin–orbit coupling makes to the gap is from HSE06 made self-consistent with it.", "In our tests on 16 gaps under 4 eV, HSE06 with the coupling was 0.2 eV narrower than measured on average, and it can be 1 eV narrower in an ionic crystal."], "caution": "Some of these results are doubtful; see the notes after them.", "values": {"band_gap_eV": 0.06, "gap_type": "direct", "valence_top_at": "A", "conduction_bottom_at": "A", "least_direct_gap_eV": 0.06, "band_gap_with_spin_orbit_eV": 0.0}, "structure": {"cell": {"a": 3.781, "c": 3.972}, "sites": [["Zr", "1a", 0, 0, 0], ["Sb", "1d", "1/3", "2/3", 0.5], ["H", "1e", "2/3", "1/3", 0]], "relaxed_in": "r²SCAN", "starting_structure": "a calculated one from the Alexandria database"}, "ground_state": {"method": "r²SCAN", "program": "dft", "energy_above_hull_meV_per_atom": 0, "band_gap_eV": 0.0, "band_gap_with_spin_orbit_eV": 0.0, "magnetic_order": "none"}, "notes_on_the_results": {"notes": ["With the coupling, any gap is under 0.05 eV.", "The remaining notes are on the crystal's structure and ground state.", "The ground state's bands, in r²SCAN, touch or overlap only slightly, and that functional can close a real gap."]}, "run_times": {"this_property": ["HSE06 single point with band energies, 4 runs (3 atoms, 7×7×7 k-mesh): from 6 s (bands at 3 k-points) to 12 s (bands at 6 k-points) on 16 vCPUs, summing to 33 s.", "HSE06+SOC single point with band energies (3 atoms, 7×7×7 k-mesh, bands at 2 k-points): 86 s on 16 vCPUs (Intel Xeon).", "Together these used 32 vCPU-minutes."]}}